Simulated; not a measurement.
{"formula": "Ca3Ag4", "space_group": "R-3", "property": "Bader charges", "method": {"name": "r²SCAN, with Bader's analysis of the density", "program": "our DFT code", "known_error": "In our tests on over 100 crystals, our DFT code's and VASP's mean charges of an element differed by 0.01 e in the median, and by about 0.3 e at most, in perchlorates, where our DFT code's match a calculation with all the electrons."}, "notes": ["Sites are numbered by element in the order of the structure's list, and are given only where an element's atoms differ by 0.05 e or more.", "A Bader charge is not an oxidation state: in a salt it's usually smaller, and in an alloy it also counts how the atoms share the space.", "Our own script averages the atoms' charges, and gives any maximum of the density on a bond between two like atoms of a non-metal or metalloid to those atoms.", "Electrons between the atoms, as in an electride, count as an atom's unless the density has a maximum there."], "structure": {"cell": {"a": 14.088, "c": 5.949}, "sites": [["Ca", "18f", 0.0462, 0.2102, 0.2367], ["Ag", "3a", 0, 0, 0], ["Ag", "3b", 0, 0, 0.5], ["Ag", "18f", 0.0571, 0.2811, 0.7276]], "relaxed_in": "r²SCAN", "starting_structure": "a calculated one, made by putting other elements into a structure from the Materials Project or the Crystallography Open Database and relaxing it with the learned potential PET-OMat"}, "values": {"mean_charges_e": {"Ca": 1.37, "Ag": -1.03}, "charges_of_unlike_sites_e": {"Ag1": -1.05, "Ag2": -0.93, "Ag3": -1.04}, "mean_basin_volumes_Å3": {"Ca": 14.8, "Ag": 31.5}}, "ground_state": {"method": "r²SCAN", "program": "our DFT code", "energy_above_hull_meV_per_atom": 32, "magnetic_order": "none"}, "run_times": {"this_property": ["Our DFT code, r²SCAN single point with Bader charges (14 atoms, 320 k-points): 20 s on 16 vCPUs (Intel Xeon)."]}}